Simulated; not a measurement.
{"formula": "RbOH·3H2O", "space_group": "P2_1/c", "property": "spin–orbit splittings at the band edges", "method": {"name": "r²SCAN with spin–orbit coupling", "program": "dft", "known_error": "In our tests on 11 semiconductors with no atom heavier than tellurium, r²SCAN's split-off energies were typically 5% under the measured ones (in Carrier and Wei, arXiv:cond-mat/0403409), while its gaps are usually too narrow, and its spin splittings have had only one test against measurement (Sakano et al., arXiv:1205.3005)."}, "notes": ["The bands, and so the gap, were made self-consistent with spin–orbit coupling, with no atom moved.", "The crystal has an inversion, which with time reversal keeps every level twofold, so no band's spins are split.", "The remaining notes are on the crystal's structure and ground state.", "The gap in r²SCAN+rVV10 is typically 20 to 30% too narrow, by our tests."], "caution": "The crystal's structure or ground state is in some doubt; see the notes after the results.", "structure": {"cell": {"a": 7.993, "b": 5.637, "c": 12.22, "beta": 123.58}, "sites": [["Rb", "4e", 0.1702, 0.1535, 0.2429], ["O", "4e", 0.0335, 0.7044, 0.1158], ["O", "4e", 0.2643, 0.6894, 0.4235], ["O", "4e", 0.309, 0.4488, 0.1015], ["O", "4e", 0.4894, 0.0524, 0.1516], ["H", "4e", 0.0929, 0.1611, 0.4677], ["H", "4e", 0.1383, 0.6211, 0.1111], ["H", "4e", 0.3249, 0.5546, 0.0453], ["H", "4e", 0.3316, 0.6058, 0.5083], ["H", "4e", 0.3447, 0.6429, 0.3882], ["H", "4e", 0.421, 0.286, 0.6311], ["H", "4e", 0.4405, 0.5237, 0.2511]], "relaxed_in": "r²SCAN+rVV10", "starting_structure": "a guess, made by putting other elements into another crystal's structure, and relaxing or resizing it with learned potentials"}, "values": {"r²SCAN_gap_without_the_coupling_eV": 5.32, "r²SCAN_gap_with_the_coupling_eV": 5.32, "valence_top_at": "Γ", "conduction_bottom_at": "Γ", "valence_spin_splitting_meV": 0, "valence_spin_splitting_coefficient_α_eV_Å": 0, "conduction_spin_splitting_meV": 0, "conduction_spin_splitting_coefficient_α_eV_Å": 0}, "ground_state": {"method": "r²SCAN+rVV10", "program": "dft", "energy_above_hull_meV_per_atom": 5, "magnetic_order": "none"}, "notes_on_the_results": {"notes": ["Without the coupling, neither edge is a threefold level that lies clear of the other bands, so no split-off energy is given.", "The remaining notes are on the crystal's structure and ground state.", "The crystal's relaxation moved far from the starting structure."]}, "run_times": {"this_property": ["r²SCAN single point, 2 runs (48 atoms): 4 s (24 k-points) and 9 s (90 k-points) on 16 vCPUs (AMD EPYC).", "r²SCAN single point with band energies, 2 runs (48 atoms, 24 k-points): 10 s (bands at 20 k-points) and 19 s (bands at 72 k-points) on 16 vCPUs (AMD EPYC).", "r²SCAN+SOC single point with band energies (48 atoms, 24 k-points, with a search for the band edges over many further k-points): 20 s on 16 vCPUs (AMD EPYC).", "Together these used 17 vCPU-minutes."]}}